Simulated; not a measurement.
{"formula": "Mg4(CN2)N2", "space_group": "Pnma", "property": "electronic permittivity and Born charges", "method": {"name": "HSE06 perturbation theory, with the ions held, on the structure from r²SCAN", "program": "dft", "known_error": "In our tests of HSE06 on 19 crystals without moments, the electronic permittivity was typically 2% from the measured one, and at worst 35% too low."}, "notes": ["Those differ slightly, which adds to the error of any difference between the runs, and can by itself fail a check.", "The indices and the reflectance, at normal incidence, hold well below the gap and above the vibrations, and the polarisability is by Clausius and Mossotti's relation. A single permittivity is a mean over directions, and the single index and the reflectance follow from the mean electronic permittivity. The principal indices are listed lowest first, and the birefringence is their spread.", "Tensors have x along a and y in the plane of a and b, and a Born tensor is that of the atom at its site's listed position, with a row for each direction of the field. An element's sites are numbered in the structure's order.", "The remaining notes are on the crystal's structure and ground state.", "The gap in r²SCAN is typically 20 to 30% too narrow, by our tests."], "caution": "Some of these results are doubtful; see the notes after them.", "structure": {"cell": {"a": 10.144, "b": 3.172, "c": 12.455}, "sites": [["Mg", "4c", 0.1062, 0.25, 0.0495], ["Mg", "4c", 0.1451, 0.25, 0.6376], ["Mg", "4c", 0.3641, 0.25, 0.3405], ["Mg", "4c", 0.3834, 0.25, 0.7377], ["C", "4c", 0.1186, 0.25, 0.4255], ["N", "4c", 0.0181, 0.25, 0.3697], ["N", "4c", 0.0193, 0.25, 0.8871], ["N", "4c", 0.2216, 0.25, 0.4768], ["N", "4c", 0.2438, 0.25, 0.2022]], "relaxed_in": "r²SCAN", "starting_structure": "a calculated one from the Alexandria database"}, "values": {"electronic_permittivity": 4.19, "refractive_index": 2.05, "principal_refractive_indices": [1.939, 2.093, 2.101], "birefringence": 0.162, "reflectance_below_the_gap": 0.118, "electronic_polarisability_Å3_per_formula_unit": 12.3, "electronic_permittivity_tensor": [[4.42, 0, 0], [0, 3.76, 0], [0, 0, 4.38]], "born_charges_e": [{"site": "Mg1", "mean": 2.18, "tensor": [[2.23, 0, 0.19], [0, 1.88, 0], [-0.21, 0, 2.43]]}, {"site": "Mg2", "mean": 2.15, "tensor": [[2.23, 0, 0.13], [0, 2.04, 0], [0.1, 0, 2.19]]}, {"site": "Mg3", "mean": 1.73, "tensor": [[1.97, 0, -0.2], [0, 1.68, 0], [0.29, 0, 1.55]]}, {"site": "Mg4", "mean": 1.8, "tensor": [[1.69, 0, -0.18], [0, 2.01, 0], [0.21, 0, 1.7]]}, {"site": "C", "mean": 1.28, "tensor": [[2.63, 0, 1.72], [0, -0.04, 0], [2.02, 0, 1.26]]}, {"site": "N1", "mean": -2.04, "tensor": [[-2.86, 0, -0.9], [0, -1.2, 0], [-0.99, 0, -2.08]]}, {"site": "N2", "mean": -2.6, "tensor": [[-2.59, 0, -0.27], [0, -2.63, 0], [0.25, 0, -2.59]]}, {"site": "N3", "mean": -2.01, "tensor": [[-2.83, 0, -0.63], [0, -1.0, 0], [-1.03, 0, -2.2]]}, {"site": "N4", "mean": -2.5, "tensor": [[-2.48, 0, -0.12], [0, -2.75, 0], [-0.11, 0, -2.28]]}]}, "ground_state": {"method": "r²SCAN", "program": "dft", "energy_above_hull_meV_per_atom": 77, "magnetic_order": "none"}, "notes_on_the_results": {"notes": ["The field's k-mesh was a little too coarse. So HSE06's response is corrected by two thirds of the change that r²SCAN shows from that mesh to a converged one, since HSE06's electronic permittivity changed by about that share in our tests. Uncorrected, the mean electronic permittivity is 4.15.", "The structure's stability wasn't tested in HSE06. In r²SCAN a vibration at Γ is imaginary, at 86i cm⁻¹."]}, "run_times": {"this_property": ["HSE06 single point (36 atoms, 12 k-points): 24 s on 16 vCPUs (AMD EPYC).", "HSE06 DFPT permittivity and Born charges with their ground state (36 atoms, 12 k-points): 23 min on 16 vCPUs (AMD EPYC).", "r²SCAN DFPT permittivity and Born charges with their ground state (36 atoms, 12 k-points): 90 s on 16 vCPUs (AMD EPYC).", "r²SCAN DFPT permittivity and Born charges with their ground state (36 atoms, 60 k-points, further k-points of its own for the field's response): 63 s on 16 vCPUs (AMD EPYC).", "Together these used 6.9 vCPU-hours."]}}